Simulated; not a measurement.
{"formula": "C38H30N2O2", "space_group": "P-1", "property": "spin–orbit splittings at the band edges", "method": {"name": "r²SCAN with spin–orbit coupling", "program": "dft", "known_error": "In our tests on 11 semiconductors with no atom heavier than tellurium, r²SCAN's split-off energies were typically 5% under the measured ones (in Carrier and Wei, arXiv:cond-mat/0403409), while its gaps are usually too narrow, and its spin splittings have had only one test against measurement (Sakano et al., arXiv:1205.3005)."}, "notes": ["The bands, and so the gap, were made self-consistent with spin–orbit coupling, with no atom moved.", "The crystal has an inversion, which with time reversal keeps every level twofold, so no band's spins are split.", "Coordinates of k are in the reciprocal axes of the conventional cell.", "The remaining notes are on the crystal's structure and ground state.", "In a crystal of molecules, the gap in r²SCAN+rVV10 was typically 35 to 45% narrower than by G₀W₀ in our tests."], "structure": {"cell": {"a": 5.846, "b": 8.529, "c": 14.434, "alpha": 88.5, "beta": 84.79, "gamma": 70.54}, "sites": [["C", "2i", 0.0078, 0.3944, 0.173], ["C", "2i", 0.0651, 0.6864, 0.9777], ["C", "2i", 0.0493, 0.2422, 0.3708], ["C", "2i", 0.0936, 0.5138, 0.7348], ["C", "2i", 0.0593, 0.3994, 0.3444], ["C", "2i", 0.1119, 0.3313, 0.7482], ["C", "2i", 0.1595, -0.0025, 0.7841], ["C", "2i", 0.0662, 0.8786, 0.2003], ["C", "2i", 0.09, 0.7132, 0.2184], ["C", "2i", 0.1519, 0.6041, 0.8935], ["C", "2i", 0.1739, 0.1564, 0.4439], ["C", "2i", 0.1827, 0.23, 0.0026], ["C", "2i", 0.197, 0.4685, 0.3925], ["C", "2i", 0.2564, 0.3134, 0.1524], ["C", "2i", 0.3359, 0.206, 0.7318], ["C", "2i", 0.3595, 0.0404, 0.7489], ["C", "2i", 0.3106, 0.2259, 0.4927], ["C", "2i", 0.3246, 0.381, 0.466], ["C", "2i", 0.3434, 0.2311, 0.0677], ["H", "2i", 0.0613, 0.811, 0.6657], ["H", "2i", 0.1787, 0.8692, 0.8005], ["H", "2i", 0.1912, 0.6839, 0.0287], ["H", "2i", 0.1644, 0.0348, 0.463], ["H", "2i", 0.2012, 0.5922, 0.3764], ["H", "2i", 0.2495, 0.166, 0.9365], ["H", "2i", 0.2231, 0.9109, 0.1723], ["H", "2i", 0.2667, 0.6179, 0.205], ["H", "2i", 0.345, 0.5391, 0.8787], ["H", "2i", 0.3887, 0.4831, 0.652], ["H", "2i", 0.3833, 0.3138, 0.2027], ["H", "2i", 0.4059, 0.1625, 0.5509], ["H", "2i", 0.4953, 0.2377, 0.707], ["H", "2i", 0.5363, 0.9456, 0.736], ["H", "2i", 0.4628, 0.8331, 0.9468], ["O", "2i", 0.3303, 0.5265, 0.715], ["N", "2i", 0.4633, 0.4447, 0.5194]], "relaxed_in": "r²SCAN+rVV10", "starting_structure": "a measured one from the Crystallography Open Database"}, "values": {"r²SCAN_gap_without_the_coupling_eV": 2.16, "r²SCAN_gap_with_the_coupling_eV": 2.16, "valence_top_at": "near k = (0.13, −0.42, 0.25)", "conduction_bottom_at": "zone-boundary point k = (0, 0, 0.5)", "valence_spin_splitting_meV": 0, "valence_spin_splitting_coefficient_α_eV_Å": 0, "conduction_spin_splitting_meV": 0, "conduction_spin_splitting_coefficient_α_eV_Å": 0}, "ground_state": {"method": "r²SCAN+rVV10", "program": "dft", "energy_above_hull_meV_per_atom": 205, "magnetic_order": "none"}, "notes_on_the_results": {"notes": ["Without the coupling, neither edge is a threefold level that lies clear of the other bands, so no split-off energy is given."]}, "run_times": {"this_property": ["r²SCAN single point, 2 runs (72 atoms): 7 s (16 k-points) and 18 s (80 k-points) on 16 vCPUs.", "r²SCAN single point with band energies, 2 runs (72 atoms, 16 k-points): 25 s (bands at 31 k-points) and 34 s (bands at 82 k-points) on 16 vCPUs (Intel Xeon).", "r²SCAN+SOC single point with band energies (72 atoms, 16 k-points, with a search for the band edges over many further k-points): 40 s on 16 vCPUs (Intel Xeon).", "Together these used 33 vCPU-minutes."]}}